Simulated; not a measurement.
{"material": "amorphous Al₆₀La₂₄Ca₁₆ oxide", "nominal_atomic_percent": {"Al": 24.79, "Ca": 6.61, "La": 9.92, "O": 58.68}, "how_its_cells_were_made": "The learned potential PET-MAD-S 1.6 cooled 6 melts of about 101 atoms (starting temperature 3200 to 3900 K) at 70 to 86 K/ps, with its pressure corrected to DFT's, to 45% of their starting temperature, and then to 300 K in a few ps. VASP, in r²SCAN+rVV10 without spin, then relaxed each glass's atoms and volume at 0 K. Springs kept the hot anions from pairing. So fast a quench leaves more disorder than a real glass has, and the composition may really crystallise or unmix.", "cell": "Number 3 of 6. One cell's values scatter about the glass's.", "atoms_in_the_cell": {"Al": 24, "Ca": 7, "La": 10, "O": 58}, "structure": {"method": "A learned potential's quench, last relaxed in r²SCAN+rVV10 by our DFT code.", "cubic_cell_side_angstrom": 11.009, "positions_angstrom": {"Al": [[0.91, 2.6, 4.88], [5.69, 9.9, 8.09], [5.94, 3.93, 5.25], [7.09, 6.29, 10.19], [1.86, 1.56, 9.27], [3.75, 2.13, 4.29], [10.6, 2.54, 10.2], [1.87, 7.24, 0.82], [5.98, 3.8, 0.34], [3.15, 9.02, 2.56], [9.05, 3.75, 5.01], [4.5, 7.89, 9.74], [7.74, 6.55, 4.28], [6.0, 2.3, 8.06], [8.66, 8.38, 8.67], [3.36, 10.67, 10.68], [8.88, 10.71, 10.64], [1.65, 0.15, 3.74], [10.66, 8.91, 6.15], [10.21, 3.78, 2.35], [6.04, 1.28, 10.86], [8.29, 4.27, 8.38], [9.59, 6.44, 6.17], [3.37, 3.24, 6.91]], "Ca": [[5.3, 9.95, 4.57], [7.04, 1.99, 3.22], [0.32, 4.37, 7.69], [0.54, 10.55, 0.77], [10.8, 5.36, 10.77], [9.17, 7.39, 1.21], [6.22, 6.94, 7.03]], "La": [[4.53, 6.0, 2.84], [0.78, 8.48, 9.15], [2.93, 10.81, 6.75], [9.16, 9.84, 3.6], [2.62, 6.82, 6.56], [9.44, 1.1, 7.32], [6.39, 9.47, 1.24], [3.1, 5.14, 9.74], [0.67, 6.18, 3.7], [2.22, 3.08, 1.33]], "O": [[9.65, 10.34, 5.95], [4.38, 4.37, 0.85], [7.13, 5.09, 0.43], [1.04, 6.24, 8.99], [5.15, 3.42, 6.82], [4.42, 0.86, 5.21], [4.3, 6.84, 8.35], [8.64, 7.18, 10.0], [7.02, 8.75, 8.23], [4.82, 8.5, 2.75], [10.84, 3.19, 0.85], [0.69, 3.63, 3.41], [7.71, 7.64, 2.91], [9.12, 4.95, 7.01], [3.04, 1.91, 7.99], [5.8, 0.59, 7.85], [0.31, 7.93, 0.43], [10.14, 5.52, 1.98], [4.82, 0.25, 0.51], [1.3, 8.97, 6.8], [3.0, 7.5, 10.53], [2.67, 9.69, 1.02], [9.18, 5.48, 4.53], [7.71, 2.64, 8.02], [7.0, 10.71, 3.25], [5.6, 2.72, 9.8], [0.19, 1.66, 8.58], [0.22, 10.73, 2.87], [10.49, 8.09, 4.61], [4.99, 3.32, 3.87], [2.36, 7.46, 2.47], [2.65, 4.67, 7.49], [2.6, 3.04, 5.35], [10.0, 0.99, 10.8], [8.02, 7.36, 5.79], [4.56, 9.62, 9.49], [1.82, 5.47, 0.85], [7.44, 3.1, 5.31], [6.56, 2.36, 1.13], [9.06, 2.98, 3.35], [3.12, 5.97, 4.53], [6.97, 5.42, 8.67], [1.41, 3.32, 9.88], [2.79, 9.86, 4.04], [9.89, 7.86, 7.45], [2.13, 10.6, 9.2], [9.67, 3.87, 9.44], [8.89, 9.68, 1.08], [9.54, 9.8, 9.25], [2.63, 1.51, 3.07], [5.87, 7.45, 10.74], [0.4, 6.03, 6.04], [2.3, 1.18, 10.99], [1.15, 0.87, 5.26], [10.45, 2.94, 5.83], [4.78, 9.2, 6.67], [7.22, 0.08, 10.42], [6.2, 5.64, 4.72]]}}, "density": {"method": "The volume that VASP's r²SCAN+rVV10 gave after the learned potential's quench.", "known_error": "It was 4% from the measured density (root mean square) in 45 oxide glasses and dense films.", "g_per_cm3": 4.04}, "thermal_conductivity": {"method": "Calculated by the harmonic theory of Allen and Feldman, in r²SCAN+rVV10 without spin, by our plane-wave PAW DFT code. That relaxed the cell's atoms again at its volume, to 0.003 eV/Å, and found its force constants by perturbation theory, at 500 eV and Γ. They were interpolated to 4×4×4 wavevectors, with the long-ranged forces of the Born charges. A mode's diffusivity sums its couplings to the others by the heat flux, and we gave that sum's delta function a Gaussian's standard deviation of 1.2 meV, which is four spacings of the lower half of the modes. The modes have Bose–Einstein statistics, and the structure is frozen at every temperature. Anharmonicity, the long free paths of sound waves, any electrons' heat and a film's interfaces are left out.", "known_error": "It usually reads low, and it failed its check on films. For about 55 bulk oxide glasses at room temperature, it gave a median 0.8 of the measured value, and 0.65 to 1.1 for eight in ten. About a quarter of those were measured as diffusivities, which we multiplied by our own heat capacities. For 19 oxide and nitride films the median was 0.8 too, but that range was 0.5 to 1.6, and it predicted the changes between one laboratory's films no better than assuming none. In–Zn and In–Ga–Zn oxides read 0.45 to 0.75, and no oxide of Hf or Zr could be checked. Other temperatures are nearly unchecked, and the cold values can be much lower still, as Si₃N₄'s was at 100 K.", "at_300_k_w_per_m_k": 0.925, "along_x_y_and_z_at_300_k_w_per_m_k": [0.952, 0.963, 0.86], "by_temperature_w_per_m_k": {"100 K": 0.433, "150 K": 0.625, "200 K": 0.761, "250 K": 0.857, "300 K": 0.925, "400 K": 1.01, "500 K": 1.06, "600 K": 1.09}}, "dielectric_response": {"method": "Perturbation theory in r²SCAN+rVV10 by our DFT code, on a shifted 2×2×2 mesh, with the ions' part from the harmonic modes at Γ. One soft mode can dominate that part in a cell.", "known_error": "These weren't themselves checked against measurements. In 356 oxide cells both constants were a median 2% above those of a method in VASP, whose static constant erred by about 25% against measured oxides. That one was 1.6 to 1.8 times too high for five of nine films with much La or Zr, and only 0.4 to 0.6 of the four highest measured constants, those of Nb₂O₅, SrTa₂O₆, LaLuO₃ and a bismuth borate.", "electronic_dielectric_constant": 3.23, "static_dielectric_constant": 13.4, "mean_born_charges_e": {"Al": 2.65, "Ca": 2.33, "La": 3.92, "O": -2.05}}, "run_times": ["r²SCAN+rVV10 relaxation, perturbation theory with a field and Allen–Feldman sums in our DFT code (99 atoms): 489 s on 16 vCPUs (AMD EPYC)."]}